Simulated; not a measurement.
{"formula": "NbCoIrZn", "space_group": "F-43m", "property": "optical response and colour of a metal", "method": {"name": "r²SCAN", "program": "dft", "known_error": "In our tests on 21 metals, its reflectance near 633 nm missed the measured one by 4 percentage points in the median, but by 19 to 28 in copper, TiN and AuAl₂, and in an earlier test by 38 in VN."}, "notes": ["The spectrum is that of independent particles, without local fields or spin–orbit coupling. The free electrons' damping isn't calculated, but taken as 0.1 eV. The transitions between bands are smeared by 0.1 eV, and their lifetimes, which would smooth peaks and dips, are left out.", "A reflectance is a flat surface's at normal incidence, and the colour is that of its mirror reflection in daylight. They and ε are means over polarisations. The film is free-standing and has that mean ε, and the sunlight is AM1.5G. The sphere is far smaller than the wavelength, and a value for a range is a mean over photon energy.", "These are the figures of the magnetic order that is given, and can change much with that order. The plasma energy and colour can be far off if the moments are false. Its magnetic order, with its orbitals, has less symmetry than the structure, and so adds to any difference between polarisations. Domains, or warmth, would average that part out.", "The lowest plasmon is taken as the first energy at which ε₁ rises through zero with an ε₂ under 2, or under 5 if that zero is sharp. The strongest peak of energy loss can lie far higher. Over 8 eV ε₁ often grazes zero, so the plasmon can be many eV wide, and another zero could have counted. Its energy hasn't been tested against measurement.", "The remaining notes are on the crystal's structure and ground state.", "r²SCAN can give a metal moments that are too large, or that the real one lacks, and can choose the wrong order."], "caution": "The crystal's structure or ground state is in some doubt; see the notes after the results.", "structure": {"cell": {"a": 6.098}, "sites": [["Nb", "4a", 0, 0, 0], ["Co", "4c", 0.25, 0.25, 0.25], ["Ir", "4d", 0.75, 0.75, 0.75], ["Zn", "4b", 0.5, 0.5, 0.5]], "relaxed_in": "r²SCAN", "starting_structure": "a calculated one from the Alexandria database"}, "values": {"unscreened_plasma_energy_of_free_electrons_eV": 2.68, "lowest_plasmon_eV": 15.77, "interband_onset_eV": null, "reflectance_percent": {"450 nm": 56, "550 nm": 51, "633 nm": 52, "650 nm": 52}, "permittivity_at_633_nm": {"ε1": 16, "ε2": 23}, "interband_ε2": {"0.5 eV": 40, "0.75 eV": 30, "1 eV": 21, "1.25 eV": 19, "1.5 eV": 19, "2 eV": 23, "3 eV": 32, "5 eV": 10}, "colour_CIELAB": {"L*": 77, "a*": 1, "b*": -5, "C*": 5}, "sunlight_absorbed_by_an_opaque_piece_percent": 48, "daylight_through_a_10_nm_film_percent": 17, "width_of_hyperbolic_range_eV": null, "absorption_of_a_small_sphere_in_water_um2_per_um3": {"400 to 700 nm": 6.7, "700 to 1350 nm": 3.5}, "mean_interband_ε2_from_800_to_2500_nm": 25}, "ground_state": {"method": "r²SCAN", "program": "dft", "energy_above_hull_meV_per_atom": 0, "magnetic_order": "antiferromagnetic"}, "notes_on_the_results": {"notes": ["The free electrons' plasma energy is 2.68 eV (2.7 at 45° from a, 2.7 at 45° from a and 2.6 along b). The mean ε₁ first rises through zero at 0.41 eV, but with an ε₂ of 53 that is too damped to count as a plasmon. The lowest zero that is sharp, or has little loss, is the plasmon at 15.77 eV.", "Up to 8 eV, the mean ε₂ of the transitions between bands has a local peak of 32 at 3.0 eV. It is already over 1 at 0.3 eV, the lowest energy that is looked at, so no onset is given. A clear window, in which it stays under 1 just above the plasmon, is looked for only where the plasmon lies under 5 eV.", "The absorption of a small sphere of it in water has no strong, clear peak between 0.5 and 5 eV, but rises to 51 μm² per μm³ by 5 eV. The sphere's plasmon needs ε₁ near −3.5 and a small ε₂.", "From 0.37 eV to 0.43 eV, ε₁ is negative for one polarisation and positive for another. But to count as hyperbolic it has to be larger in size than ε₂ in both, and no such range is 0.05 eV wide. Within that stretch it comes nearest at 0.39 eV, where ε is −4.2 + 56i at 45° from a and 3.3 + 51i along b.", "The order of its spins splits polarisations that the structure makes alike, so its contrast between polarisations and any hyperbolic range may owe something to that order, and aren't given as values.", "The remaining notes are on the crystal's structure and ground state.", "The crystal's relaxation moved far from the starting structure.", "The crystal's relaxation began in space group I-4m2 with 4 atoms in the primitive cell, and ended within 0.03 Å of the higher symmetry of space group F-43m."]}, "run_times": {"this_property": ["r²SCAN single point with independent-particle optics (8 atoms, 768 k-points, 384-point k-mesh for the optics, 126 bands, k·p interpolation between the k-points, spin-polarised): 3.7 min on 4 vCPUs (AMD EPYC)."]}}